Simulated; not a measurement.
{"formula": "MnWO3", "space_group": "R-3", "property": "relaxed structure and formation energy", "method": {"name": "r²SCAN+U (U = 1.7 eV on Mn and 3 eV on W)", "program": "dft", "known_error": "On oxides and halides with a U in our tests, it missed measured formation enthalpies by 0.03 eV per atom and volumes by 1% on average. Its competing phases and elements may have used one too. Put on one zero, their energies agreed within 0.13 meV per atom in nine of ten, but about one magnetic run in fifty ended in another state."}, "notes": ["The values with spin–orbit coupling rest on a further run, with no atom moved and the spins started along c. All the others leave it out.", "The hull is built from a list of measured and predicted phases of these elements, in the same method. Most of those were relaxed by a learned potential and then loosely by DFT, which in a few left the potential's cell as it was.", "The energies of the metals with a U, and of O₂, F₂ and Cl₂, each have a shift that is fitted to measured formation enthalpies.", "The formation energy is relative to Mn's fitted energy, W's fitted energy and O₂'s fitted energy.", "Our list of phases has no other structure of this formula, so none was compared.", "The formation energy isn't corrected for spin–orbit coupling.", "The gap in r²SCAN+U may be too narrow, but a U on Mo or W can also open a gap in a crystal that is really a metal.", "The magnetic orders were compared without spin–orbit coupling, which is strong on W, and can change which is lowest.", "r²SCAN+U can choose the wrong magnetic order, or give one to a crystal that really has none."], "caution": "Some of these results are doubtful; see the notes after them.", "values": {"formation_energy_eV_per_atom": -1.926, "energy_above_hull_meV_per_atom": 140, "band_gap_eV": 1.25, "gap_is_direct": false, "least_direct_gap_eV": 1.26, "density_g_per_cm3": 8.1, "volume_Å3_per_atom": 11.76, "magnetic_order": "ferrimagnetic", "kind_of_order_is_decided_in_this_method": true, "net_moment_μB_per_formula_unit": 3.0, "band_gap_with_spin_orbit_eV": 1.17, "dimensions_of_bonding": 3, "is_polar": false, "nearest_neighbours_Å": {"W–O": 2.05, "Mn–O": 2.08}, "neighbours": {"Mn": "6 O (3 at 2.08 and 3 at 2.35 Å) [MnO₆ octahedron, uneven bonds, angles 72 to 105°]", "W": "6 O (3 at 2.05 and 3 at 2.08 Å) [WO₆ octahedron, angles 84 to 98°]", "O": "2 W at 2.05 and 2.08 Å and 2 Mn at 2.08 and 2.35 Å"}, "shortest_distances_of_other_pairs_Å": {"Mn–W": 3.05, "W–W": 3.06, "Mn–Mn": 3.17}, "lowest_mixture_of_other_formulas": [{"formula": "MnWO4", "space_group": "P2/c", "share_of_atoms": 0.8, "formation_energy_eV_per_atom": -2.255, "structure_is_from": "the Materials Project"}, {"formula": "MnO", "space_group": "Fm-3m", "share_of_atoms": 0.133, "formation_energy_eV_per_atom": -1.97, "structure_is_from": "the Materials Project"}, {"formula": "W", "share_of_atoms": 0.067}], "energy_above_that_mixture_meV_per_atom": 140}, "structure": {"cell": {"a": 5.274, "c": 14.649}, "sites": [["Mn", "6c", 0, 0, 0.1366], ["W", "6c", 0, 0, 0.3445], ["O", "18f", 0.015, 0.3105, 0.2543]], "relaxed_in": "r²SCAN+U (U = 1.7 eV on Mn and 3 eV on W)", "before_relaxation": {"source": "a calculated one from the Open Quantum Materials Database", "space_group": "R-3", "cell": {"a": 4.979, "c": 15.565}, "sites": [["Mn", "6c", 0, 0, 0.1501], ["W", "6c", 0, 0, 0.3395], ["O", "18f", 0.0066, 0.3208, 0.2526]]}}, "notes_on_the_results": {"notes": ["DFT reaches this structure both by itself and after a learned potential has taken the relaxation's first steps. No distortion of lower symmetry was looked for, except any that an order of spins or orbitals brings, so the crystal may be unstable against one.", "Through its 6 O, Mn shares a face with 1 W, edges with 3 Mn, and corners with 9 W. Through its 6 O, W shares a face with 1 Mn, edges with 3 W, and corners with 9 Mn.", "The lowest calculated mixture of competing phases rests on the fitted energy of W, with which that metal's compounds are usually off by 0.1 eV for each of its atoms, and seldom by over 0.3. Alloys and other metal-rich compounds of W are left out in r²SCAN+U, and one of them might lower the mixture.", "Occupations of the d shells' natural orbitals, out of 1 for each spin, with U = 1.7 eV on Mn and 3 eV on W: Mn, majority 1.00 × 2, 0.99, 0.98 × 2 and minority 0.10 × 2, 0.04, 0.03 × 2; W, majority 0.96 × 2, 0.32 × 2, 0.26 and minority 0.31 × 2, 0.19, 0.17 × 2.", "The electrons with a U may settle in several states, and this is the lowest that a search found in this cell.", "The band gap is indirect, from a point near k = (0.12, 0, 0.71) to Γ. Both edges of the gap belong to the minority spin. The least direct gap within one spin lies at Γ. Here k is in the reciprocal axes of the conventional cell.", "A U works against bonds between atoms of Mo or W, and favours moments in their place. In our tests the U stretched the Mo–Mo pairs of four halides 0.6 to 0.7 Å beyond their measured lengths, which r²SCAN alone missed by 0.2 to 0.3. It stretched two other crystals' by 0.2, and left several as they were. In this crystal, atoms of Mo or W have moments, and their polyhedra share edges or faces. Not all such neighbours really bond. But if these do, their moments, their couplings and the gap may be false, and a form with shorter bonds may be more stable. An oxide may also seem much more stable than it is: of 36 with such moments, the U lowered the energy above the hull in 28, and by over 100 meV per atom in 11."]}, "run_times": {"relaxation_and_ground_state": ["The learned potential PET-OMat, first guess at the structure, which DFT may not use (10 atoms): 8 s on 4 vCPUs (AMD EPYC).", "r²SCAN+U single point, 17 runs (10 atoms, spin-polarised): from 7 s (50 k-points, light settings) to 35 s (98 k-points) on 4 vCPUs (AMD EPYC), summing to 5.4 min.", "r²SCAN+U single point, 12 runs (spin-polarised): from 5 s (20 atoms, 98 k-points, light settings) to 28 s (20 atoms, 100 k-points, light settings) on 16 vCPUs (AMD EPYC), summing to 2.6 min.", "r²SCAN+U search for the lowest filling of the orbitals, 3 runs (10 atoms, 25 k-points, spin-polarised, light settings): 6 to 76 s each on 4 vCPUs (AMD EPYC), summing to 2.5 min.", "r²SCAN+U relaxation, 4 runs (10 atoms, spin-polarised): from 7 s (98 k-points, 2 steps) to 14 s (196 k-points, 6 steps) on 16 vCPUs (AMD EPYC), summing to 43 s.", "r²SCAN+U single point with band energies, 2 runs (10 atoms, 7×7×7 k-mesh, spin-polarised): 7 s (bands at 19 k-points) and 11 s (bands at 93 k-points) on 16 vCPUs (AMD EPYC).", "r²SCAN+U single point with band energies (10 atoms, 4×4×4 k-mesh, bands at 16 k-points, spin-polarised): 12 s on 4 vCPUs (AMD EPYC).", "r²SCAN+U+SOC single point with band energies (10 atoms, 4×4×4 k-mesh, bands at 16 k-points): 23 s on 16 vCPUs (AMD EPYC).", "Together these used 98 vCPU-minutes."]}}